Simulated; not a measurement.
{"formula": "Sr3Cu2O4F2", "space_group": "I4/mmm", "property": "Bader charges", "method": {"name": "r²SCAN+U (U = 3 eV on Cu), with Bader's analysis of the density", "program": "our DFT code", "known_error": "In our tests on over 100 crystals, our DFT code's and VASP's mean charges of an element differed by 0.01 e in the median, and by about 0.3 e at most, in perchlorates, where our DFT code's match a calculation with all the electrons."}, "notes": ["Sites are numbered by element in the order of the structure's list, and are given only where an element's atoms differ by 0.05 e or more.", "A Bader charge is not an oxidation state: in a salt it's usually smaller, and in an alloy it also counts how the atoms share the space.", "Our own script averages the atoms' charges, and gives any maximum of the density on a bond between two like atoms of a non-metal or metalloid to those atoms.", "The remaining notes are on the crystal's structure and ground state.", "In our tests on ten oxides and oxychlorides of divalent Cu, the gap in r²SCAN with a U missed measured ones by 0.4 eV on average, and was from 1.0 too narrow to 0.4 too wide.", "r²SCAN+U can choose the wrong magnetic order, or give one to a crystal that really has none."], "values": {"mean_charges_e": {"Sr": 1.62, "Cu": 1.06, "O": -1.31, "F": -0.88}, "charges_of_unlike_sites_e": {"Sr1": 1.58, "Sr2": 1.64}, "mean_basin_volumes_Å3": {"Sr": 16.3, "Cu": 10.5, "O": 12.3, "F": 16.4}}, "structure": {"cell": {"a": 3.884, "c": 20.152}, "sites": [["Sr", "2a", 0, 0, 0], ["Sr", "4e", 0, 0, 0.1686], ["Cu", "4e", 0, 0, 0.4152], ["O", "8g", 0, 0.5, 0.0863], ["F", "4e", 0, 0, 0.2912]], "relaxed_in": "r²SCAN+U (U = 3 eV on Cu)", "starting_structure": "a calculated one from the Open Quantum Materials Database"}, "ground_state": {"method": "r²SCAN+U", "program": "our DFT code", "energy_above_hull_meV_per_atom": 30, "magnetic_order": "antiferromagnetic"}, "run_times": {"this_property": ["Our DFT code, r²SCAN+U single point with Bader charges (22 atoms, 128 k-points, spin-polarised): 2.4 min on 16 vCPUs (AMD EPYC)."]}}